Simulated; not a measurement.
{"formula": "W", "space_group": "Im-3m", "property": "relaxed structure and ground state", "method": {"name": "HSEsol", "program": "dft", "in_general": "The crystal is relaxed with density functional theory in a plane-wave PAW code, using HSEsol, a hybrid of PBEsol with a quarter of exact exchange at short range, with spin. DFT starts from a learned potential's guess (PET-MAD or PET-OMat) where that lies near the starting structure, and from the starting structure too where the guess goes far. A few collinear magnetic orders are tried wherever a moment survives, and the relaxation keeps the starting symmetry unless such an order lowers it. All this is at 0 K, for perfectly ordered crystals, without zero-point energy, spin–orbit coupling, a Hubbard U or long-range dispersion forces. Here r²SCAN relaxes each crystal first and searches its magnetic orders. HSEsol then relaxes it again on a coarser k-mesh, and its energy is corrected to the usual mesh by the change that r²SCAN shows between the two. In HSE06, where we tested it, that leaves an error of about 2 meV per atom in an insulator, and up to 20 in a metal. Where both functionals give a crystal no moments and a gap of over 0.15 eV, and r²SCAN shows that the coarser mesh displaces its structure, that is corrected in the same way.", "caveats": ["HSEsol keeps HSE06's screening length, which HSE06's authors chose partly by its agreement with 13 solids' measured band gaps."]}, "notes": ["HSEsol began from r²SCAN's result, and ran on a coarser k-mesh. Its energy is corrected to the usual mesh by the change that r²SCAN shows between the two, which in a metal leaves it uncertain by 5 to 20 meV per atom."], "values": {"volume_Å3_per_atom": 15.57, "density_g_per_cm3": 19.61, "formation_energy_eV_per_atom": 0.0, "band_gap_eV": 0.0, "magnetic_order": "none"}, "structure": {"cell": {"a": 3.146}, "sites": [["W", "2a", 0, 0, 0]], "relaxed_in": "HSEsol", "starting_structure": "a measured one from the Crystallography Open Database", "before_relaxation": {"space_group": "Im-3m", "cell": {"a": 3.165}, "sites": [["W", "2a", 0, 0, 0]]}}, "measured": ["Measured at 298 K: a = 3.165 Å (Dubrovinsky and Saxena, Physics and Chemistry of Minerals, 1997; COD 9006486). The relaxed volume is 1.8% smaller."], "notes_on_the_results": {"notes": ["Relaxed W: space group Im-3m, 1 atom in the primitive cell, 15.57 Å³ per atom, 19.61 g/cm³", "Neighbours: W has 14 W (8 at 2.72 and 6 at 3.15 Å).", "Formation energy: 0.000 eV per atom, from bcc W (space group Im-3m).", "Magnetism: no moments. No lower state with moments came from a search in r²SCAN, or from a start with high spins in HSEsol.", "r²SCAN had relaxed the crystal to 15.91 Å³ per atom.", "Band gap (HSEsol): none, so it is a metal."]}, "run_times": {"this_calculation": ["r²SCAN single point, 5 runs (1 atom): from 1 s (9×9×9 k-mesh, spin-polarised) to 4 s (15×15×15 k-mesh, spin-polarised, light settings) on 4 vCPUs, summing to 10 s.", "r²SCAN relaxation, 2 runs (1 atom, 4 steps): 4 s (18×18×18 k-mesh) and 20 s (24×24×24 k-mesh) on 4 vCPUs.", "HSEsol single point, 3 runs (1 atom, 14×14×14 k-mesh): from 15 s to 30 s (spin-polarised) on 16 vCPUs, summing to 74 s.", "HSEsol relaxation (1 atom, 14×14×14 k-mesh, 5 steps): 65 s on 16 vCPUs (AMD EPYC).", "Together these used 39 vCPU-minutes."]}}